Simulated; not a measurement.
{"material": "amorphous B₆₀Si₄₀ at 2.282 g/cm³", "nominal_atomic_percent": {"B": 60.0, "Si": 40.0}, "how_its_cells_were_made": "Learned potentials (NEPs) cooled 6 melts of about 100 atoms (starting temperature 2100 to 2400 K) at 4.6 to 21 K/ps, at the stated density. Of several coolings of each, the amorphous one of lowest energy was annealed by the learned potential PET-MAD. The amorphous ones were 6 from NEP89. VASP, in r²SCAN+rVV10 without spin, then relaxed each glass's atoms at 0 K. Springs hindered gas molecules from forming while it was hot. The density is an input. So fast a quench leaves far more dangling bonds than a real film has, and the composition may really crystallise or unmix.", "cell": "Number 4 of 6. One cell's values scatter about the glass's.", "atoms_in_the_cell": {"B": 60, "Si": 40}, "structure": {"method": "A learned potential's quench, last relaxed in r²SCAN+rVV10 by our DFT code.", "cubic_cell_side_angstrom": 10.884, "positions_angstrom": {"B": [[1.13, 3.72, 6.71], [8.53, 4.88, 1.53], [1.81, 7.8, 5.13], [2.55, 6.21, 7.43], [4.03, 5.24, 6.6], [2.57, 4.39, 6.37], [5.66, 3.67, 0.83], [10.01, 1.19, 2.1], [2.19, 8.34, 1.23], [5.95, 2.58, 10.49], [5.66, 5.15, 9.12], [9.04, 7.45, 5.94], [7.26, 7.6, 6.13], [6.69, 4.35, 10.38], [1.48, 9.6, 2.27], [1.64, 0.6, 10.29], [2.77, 6.44, 4.23], [10.41, 2.58, 3.24], [8.24, 8.87, 5.34], [2.36, 1.48, 0.66], [3.55, 7.76, 5.27], [0.94, 9.83, 10.03], [2.4, 10.52, 9.2], [2.54, 0.32, 2.21], [5.27, 4.69, 2.12], [8.66, 3.39, 5.88], [6.84, 4.95, 1.53], [4.23, 5.85, 10.23], [4.16, 10.33, 9.51], [6.31, 6.71, 1.24], [5.14, 7.29, 0.02], [6.9, 7.37, 10.49], [4.67, 9.2, 2.67], [4.11, 7.02, 6.75], [3.24, 9.59, 1.87], [1.13, 7.05, 6.62], [1.79, 8.21, 10.41], [0.94, 6.3, 4.95], [5.17, 9.95, 8.14], [4.09, 4.48, 0.87], [7.24, 5.89, 9.51], [4.84, 4.12, 10.25], [3.54, 4.81, 4.95], [8.41, 0.94, 4.5], [8.33, 1.13, 1.52], [5.78, 6.86, 9.28], [1.83, 4.85, 4.75], [7.56, 5.82, 0.33], [6.62, 8.44, 4.79], [10.0, 1.08, 3.94], [1.13, 5.36, 6.39], [0.67, 8.98, 0.75], [9.08, 2.55, 4.41], [4.51, 6.16, 1.22], [2.63, 7.96, 6.73], [9.65, 8.33, 4.46], [4.42, 6.24, 5.21], [8.7, 0.19, 2.93], [4.37, 0.01, 1.99], [3.25, 1.03, 9.97]], "Si": [[2.3, 6.3, 9.5], [10.0, 3.73, 9.21], [4.18, 0.36, 5.69], [4.77, 9.24, 4.66], [3.79, 8.82, 10.8], [6.31, 6.42, 4.6], [6.33, 8.11, 2.66], [3.29, 7.2, 2.4], [10.18, 9.58, 8.79], [4.35, 2.53, 9.11], [7.2, 1.61, 3.14], [9.94, 6.4, 4.15], [1.38, 3.36, 3.47], [5.71, 7.97, 7.6], [8.46, 9.08, 2.99], [7.14, 2.72, 7.09], [8.13, 10.71, 6.08], [8.27, 5.35, 5.33], [9.87, 6.03, 0.56], [0.66, 0.24, 1.14], [9.21, 5.92, 8.97], [4.48, 3.67, 3.61], [10.28, 7.53, 7.54], [8.96, 3.04, 1.99], [2.3, 3.49, 1.21], [5.29, 4.04, 7.53], [4.9, 1.37, 3.42], [9.66, 8.33, 0.99], [6.16, 0.53, 7.05], [0.67, 9.11, 4.14], [0.81, 4.7, 10.63], [8.22, 9.11, 10.21], [10.1, 0.45, 7.2], [2.29, 1.21, 4.16], [5.13, 0.58, 0.14], [3.12, 9.82, 7.5], [0.44, 0.23, 5.2], [7.52, 0.53, 10.7], [10.29, 2.85, 7.04], [7.83, 2.59, 9.38]]}}, "density": {"method": "It's an input.", "g_per_cm3": 2.28}, "pressure": {"method": "The static pressure at that density, in r²SCAN+rVV10 by our DFT code.", "known_error": "It was within 1.5 GPa of VASP's in 19 films. It depends on the quench, and isn't a prediction of a deposited film's stress.", "gpa": -2.5}, "thermal_conductivity": {"method": "Calculated by the harmonic theory of Allen and Feldman, in r²SCAN+rVV10 without spin, by our plane-wave PAW DFT code. That relaxed the cell's atoms again at its volume, to 0.003 eV/Å, and found its force constants by perturbation theory, at 500 eV and the k-point (¼, ¼, ¼). They were interpolated to 4×4×4 wavevectors. The long-ranged forces of the Born charges are left out in this cell, where the filled and empty levels at that k-point, which may be a defect's, lie within 0.5 eV, and the levels there are smeared by 0.05 eV. A mode's diffusivity sums its couplings to the others by the heat flux, and we gave that sum's delta function a Gaussian's standard deviation of 1.5 meV, which is four spacings of the lower half of the modes. The modes have Bose–Einstein statistics, and the structure is frozen at every temperature. Anharmonicity, the long free paths of sound waves, any electrons' heat and a film's interfaces are left out.", "known_error": "It failed its check, and can read far too low. For 17 films of silicon nitride, silicon and carbon at room temperature, it gave a median 0.7 of the measured value, and 0.4 to 1.0 for eight in ten. It told them apart no better than one constant does. Hydrogenated silicon came out at a third of the measured value, and a bulk diamond-like carbon at under a tenth. Three carbon films read 0.8 to 1.5 at room temperature, and 0.4 to 0.9 at 100 K.", "cautions": ["Some of these results are doubtful; see the notes after them."], "at_300_k_w_per_m_k": 0.784, "along_x_y_and_z_at_300_k_w_per_m_k": [0.897, 0.782, 0.672], "by_temperature_w_per_m_k": {"100 K": 0.405, "150 K": 0.572, "200 K": 0.676, "250 K": 0.741, "300 K": 0.784, "400 K": 0.832, "500 K": 0.858, "600 K": 0.872}, "notes_on_the_results": {"cautions": ["In this cell, halving or doubling the Gaussian changes the value at 100 K by 19%."]}}, "run_times": ["r²SCAN+rVV10 relaxation, perturbation theory and Allen–Feldman sums in our DFT code (100 atoms): 462 s on 16 vCPUs (AMD EPYC)."]}